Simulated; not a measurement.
{"formula": "Rb2Hg(HF2)F4", "space_group": "C2/m", "property": "band gap", "method": {"name": "HSE06, without phonons or spin–orbit coupling, but for the values that name the coupling", "program": "dft", "known_error": "We have no test on such magnets, and in our tests on 44 magnetic insulators of 3d metals HSE06 missed the measured gap by 0.7 eV on average."}, "notes": ["Whether the gap is direct is judged in the zone of the magnetic cell, which is twice as large as the crystal's primitive cell and folds its bands.", "That is with the moments along c, and is only an estimate, since a magnet's band edges may be other states in the two methods.", "The remaining notes are on the crystal's structure and ground state.", "r²SCAN can choose the wrong magnetic order, or give one to a crystal that really has none."], "caution": "The crystal's structure or ground state is in some doubt; see the notes after the results.", "values": {"band_gap_eV": 2.37, "gap_type": "indirect", "least_direct_gap_eV": 2.4, "band_gap_with_spin_orbit_eV": 2.34, "sizes_of_the_largest_moments_within_atomic_spheres_μB": {"Hg": 0.35, "F": 0.17}}, "structure": {"cell": {"a": 7.24, "b": 9.581, "c": 5.548, "beta": 121.64}, "sites": [["Rb", "4g", 0, 0.2865, 0], ["Hg", "2c", 0, 0, 0.5], ["H", "2d", 0, 0.5, 0.5], ["F", "4h", 0, 0.2144, 0.5], ["F", "4i", 0.1809, 0, 0.9346], ["F", "4i", 0.38, 0, 0.5755]], "relaxed_in": "r²SCAN", "starting_structure": "a calculated one from the Alexandria database"}, "ground_state": {"method": "r²SCAN", "program": "dft", "energy_above_hull_meV_per_atom": 26, "band_gap_eV": 1.05, "band_gap_with_spin_orbit_eV": 1.02, "magnetic_order": "antiferromagnetic", "kind_of_order_is_decided_in_this_method": false}, "notes_on_the_results": {"notes": ["The gap with spin–orbit coupling is HSE06's, less the 0.03 eV that the coupling takes from the gap in r²SCAN on this structure.", "The remaining notes are on the crystal's structure and ground state.", "The magnetic order is undecided, since the lowest states are too close to rank with confidence.", "The gap depends on the order: in r²SCAN and on the same k-points, another state, with a net moment of 1.0 μB per formula unit, has a gap that is 0.09 eV narrower."]}, "run_times": {"this_property": ["HSE06 single point with band energies (20 atoms, 24 k-points, bands at 7 k-points, spin-polarised): 41 s on 16 vCPUs (Intel Xeon)."]}}